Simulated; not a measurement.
{"material": "amorphous Zr₈₃Ba₁₇ oxide", "family": "optical oxide films and glasses", "design": {"base": "Zr", "second": "Ba", "second_percent": 17, "third": null, "third_percent": 0, "fourth": null, "fourth_percent": 0}, "nominal_atomic_percent": {"Ba": 6.01, "O": 64.66, "Zr": 29.33}, "method": "One cell of this glass, which learned potentials quenched from the melt and DFT then relaxed. One cell's values scatter about the glass's. Springs kept the hot anions from pairing. So fast a quench leaves more disorder than a real glass has, and the composition may really crystallise or unmix. VASP then calculated the cells in r²SCAN+rVV10 at one k-point, without spin. A cell counts as relaxed if no force is over 0.15 eV/Å. A learned potential proposes how the ions follow a strain or a field, and directions in which it slides are pinned. That can leave one cell's modulus a fifth too high. The moduli are Voigt's averages, an upper bound. Neighbours are counted within 1.32 times the cation's usual distance to its three nearest anions, and their means are over the cations. The mean bond length averages each kind of bond's median. The formation energy is from the elements' crystals and molecules, whose runs had their own cutoff and k-meshes, with no correction. The electrons' responses are plain r²SCAN's. The spectrum is of independent electrons on a finer mesh, with the empty bands raised by HSE06's shift. Tauc's line is fitted where α is 30,000 to 200,000 per cm, and no gap is given where it ends well below the cells' lowest transitions. The index is at 633 nm, from ε∞ in a finite field, with that spectrum's dispersion.", "check_against_measurements": {"summary": "Against measurements on dense films and bulk glasses of oxides and oxynitrides, this method's mean error, and its root-mean-square error in a change, were: density 1% low and 5% (45 cases); Young's modulus 18% low and 21% (29 cases); index 1% high and 3% (34 cases); dielectric constant κ 3% low and 37% (76 cases); Tauc gap 13% low and 23% (31 cases, and 1 with no value). Over amorphous materials of all sorts, they were 1% high and 2% for 50 bond lengths, and 1% high and 13% for 53 coordination numbers. No formation energy or thermal conductivity was compared.", "properties": {"density": {"bar": "met", "least_change_taken_as_resolved": "12%"}, "Young's modulus": {"bar": "missed, with an error in a change of 21% (23% among films), against a bar of 11% and 64% for predicting no change", "least_change_taken_as_resolved": "26%"}, "refractive index": {"bar": "missed, with an error in a change of 4.1% among films, against a bar of 3.5% and 19% for predicting no change", "least_change_taken_as_resolved": "7%"}, "dielectric constant κ": {"bar": "missed, with an error in a change of 37% (45% among films), against a bar of 15% and 90% for predicting no change", "least_change_taken_as_resolved": "57%"}, "Tauc gap": {"bar": "missed, with an error in a change of 23%, against a bar of 9% and 39% for predicting no change", "least_change_taken_as_resolved": "26%"}, "mean bond length": {"bar": "missed, with an error in a change of 2.7% among films, against a bar of 2% and 22% for predicting no change", "least_change_taken_as_resolved": "4%"}, "mean coordination number": {"bar": "missed, with an error in a change of 13% (15% among films), against a bar of 10% and 69% for predicting no change", "least_change_taken_as_resolved": "17%"}}}, "known_limit": "In the comparison with measurements, five of nine films with much La or Zr had a calculated κ of 1.6 to 1.8 times the measured one, though two of LaLuO₃ had a third too little. So a rise in κ that comes from adding either may not be real.", "atoms_in_the_cell": {"Ba": 6, "O": 64, "Zr": 29}, "density_g_per_cm3": 5.128, "youngs_modulus_gpa": 91.156, "mean_coordination": 6.229, "mean_bond_length_angstrom": 2.246, "formation_energy_ev_per_atom": -3.586, "static_dielectric_constant": 17.588, "refractive_index": 2.046, "tauc_gap_ev": 5.105, "bulk_modulus_gpa": 79.304, "shear_modulus_gpa": 34.834, "electronic_dielectric_constant": 4.051, "hse06_gap_between_levels_at_gamma_ev": 5.116, "failures": [], "structure_from_the_learned_potential": {"cubic_cell_side_angstrom": 11.312, "positions_angstrom": {"Ba": [[10.345, 10.842, 3.008], [9.92, 0.396, 7.168], [8.358, 6.495, 1.681], [9.484, 2.863, 0.972], [1.467, 8.673, 11.026], [1.108, 5.673, 3.203]], "O": [[5.407, 2.45, 3.497], [10.025, 9.888, 9.181], [4.755, 3.313, 6.942], [7.834, 3.964, 2.866], [4.32, 7.313, 10.753], [2.04, 2.038, 7.289], [9.93, 2.734, 5.923], [8.928, 1.358, 9.647], [4.33, 4.614, 10.416], [7.626, 4.369, 8.428], [2.537, 7.993, 8.795], [7.039, 11.211, 7.987], [8.107, 7.271, 4.186], [5.291, 8.95, 8.505], [2.026, 10.253, 4.34], [6.211, 8.218, 0.999], [10.135, 2.597, 3.397], [4.782, 8.018, 3.549], [1.568, 2.919, 2.717], [7.644, 7.769, 8.455], [3.105, 5.534, 1.594], [3.029, 8.624, 1.73], [11.047, 8.679, 4.318], [0.459, 0.78, 5.187], [8.117, 9.374, 2.653], [0.854, 4.199, 5.836], [0.219, 0.993, 9.36], [5.778, 0.394, 0.256], [5.672, 10.374, 2.805], [4.105, 2.843, 1.299], [10.625, 7.196, 9.873], [4.055, 0.408, 4.383], [2.636, 2.422, 4.943], [7.138, 6.091, 10.752], [2.914, 2.183, 10.298], [3.26, 10.565, 10.087], [10.41, 5.737, 4.884], [6.551, 10.152, 5.313], [8.006, 4.535, 5.781], [4.223, 0.239, 7.199], [5.784, 5.707, 2.152], [3.464, 6.054, 7.039], [3.608, 5.047, 4.733], [8.806, 9.106, 6.564], [9.221, 6.361, 7.159], [2.224, 7.388, 4.559], [6.946, 3.404, 0.315], [7.133, 9.693, 10.417], [7.9, 1.108, 3.375], [6.007, 2.093, 9.305], [5.584, 6.064, 8.642], [10.338, 5.261, 0.691], [0.843, 3.514, 10.964], [6.989, 1.711, 5.792], [1.672, 10.383, 7.122], [0.059, 10.666, 0.717], [3.161, 0.273, 1.86], [6.138, 7.498, 5.981], [3.501, 8.77, 6.251], [8.551, 0.065, 0.502], [11.237, 7.988, 6.905], [1.852, 5.928, 10.613], [2.38, 4.393, 8.502], [10.934, 4.161, 8.554]], "Zr": [[1.302, 2.623, 9.042], [3.572, 9.909, 3.129], [6.205, 0.625, 4.204], [6.817, 9.294, 7.199], [3.427, 6.132, 9.08], [4.047, 6.92, 5.334], [6.235, 7.795, 10.118], [2.761, 4.068, 0.218], [3.814, 0.714, 11.267], [3.405, 9.655, 8.175], [10.287, 11.272, 10.543], [6.002, 3.781, 2.022], [6.34, 4.397, 9.935], [3.37, 2.025, 3.064], [10.222, 4.6, 6.617], [6.688, 8.629, 3.994], [2.945, 4.056, 6.451], [11.275, 5.325, 10.291], [5.659, 1.661, 7.378], [0.458, 2.619, 4.561], [7.2, 5.838, 7.189], [9.774, 8.089, 8.348], [8.358, 2.914, 4.498], [6.999, 10.143, 1.15], [9.749, 7.565, 5.289], [2.519, 0.535, 5.928], [7.201, 0.523, 9.95], [4.413, 7.074, 1.475], [1.402, 8.801, 5.686]]}}, "structure_relaxed_by_dft": {"cubic_cell_side_angstrom": 11.331, "positions_angstrom": {"Ba": [[10.327, 10.881, 3.021], [9.949, 0.407, 7.197], [8.357, 6.495, 1.689], [9.485, 2.857, 0.995], [1.471, 8.681, 11.037], [1.117, 5.664, 3.218]], "O": [[5.398, 2.448, 3.489], [10.058, 9.902, 9.201], [4.767, 3.31, 6.963], [7.831, 3.961, 2.872], [4.337, 7.31, 10.765], [2.04, 2.029, 7.3], [9.95, 2.751, 5.948], [8.951, 1.383, 9.691], [4.345, 4.618, 10.426], [7.614, 4.357, 8.407], [2.553, 8.008, 8.808], [7.065, 11.236, 8.005], [8.126, 7.291, 4.198], [5.308, 8.971, 8.52], [2.04, 10.273, 4.353], [6.215, 8.233, 0.986], [10.147, 2.594, 3.422], [4.784, 8.023, 3.55], [1.559, 2.921, 2.743], [7.657, 7.786, 8.464], [3.103, 5.549, 1.595], [3.033, 8.642, 1.724], [11.051, 8.721, 4.339], [0.459, 0.775, 5.212], [8.131, 9.375, 2.647], [0.868, 4.206, 5.872], [0.213, 1.001, 9.36], [5.795, 0.382, 0.261], [5.688, 10.38, 2.817], [4.096, 2.85, 1.297], [10.646, 7.203, 9.889], [4.064, 0.403, 4.381], [2.64, 2.42, 4.958], [7.165, 6.101, 10.75], [2.902, 2.19, 10.321], [3.279, 10.588, 10.105], [10.444, 5.763, 4.903], [6.565, 10.166, 5.317], [8.005, 4.562, 5.772], [4.246, 0.238, 7.202], [5.798, 5.717, 2.126], [3.465, 6.061, 7.047], [3.606, 5.054, 4.732], [8.823, 9.129, 6.585], [9.24, 6.371, 7.17], [2.225, 7.405, 4.564], [6.956, 3.418, 0.309], [7.159, 9.711, 10.428], [7.899, 1.11, 3.377], [6.005, 2.081, 9.341], [5.598, 6.072, 8.646], [10.373, 5.282, 0.73], [0.84, 3.526, 10.981], [6.993, 1.726, 5.799], [1.687, 10.394, 7.132], [0.058, 10.687, 0.725], [3.189, 0.271, 1.854], [6.144, 7.506, 5.989], [3.515, 8.787, 6.259], [8.569, 0.056, 0.505], [11.256, 8.009, 6.923], [1.856, 5.938, 10.62], [2.4, 4.391, 8.523], [10.963, 4.174, 8.573]], "Zr": [[1.306, 2.634, 9.05], [3.582, 9.919, 3.134], [6.208, 0.63, 4.217], [6.832, 9.322, 7.207], [3.438, 6.14, 9.086], [4.049, 6.938, 5.347], [6.249, 7.812, 10.13], [2.765, 4.089, 0.2], [3.832, 0.726, 11.281], [3.417, 9.672, 8.192], [10.316, 11.296, 10.56], [6.0, 3.785, 2.017], [6.351, 4.407, 9.936], [3.362, 2.023, 3.064], [10.263, 4.615, 6.642], [6.696, 8.642, 3.993], [2.962, 4.06, 6.461], [11.288, 5.33, 10.327], [5.676, 1.659, 7.408], [0.454, 2.619, 4.593], [7.208, 5.861, 7.192], [9.79, 8.102, 8.368], [8.362, 2.934, 4.522], [7.013, 10.158, 1.146], [9.763, 7.583, 5.307], [2.534, 0.531, 5.934], [7.228, 0.524, 9.983], [4.415, 7.088, 1.471], [1.397, 8.823, 5.692]]}}, "run_times": ["melt and quench on the learned potential PET-MAD-S 1.6 (with VASP's single points, to correct its pressure), 6 runs (99 atoms): 5,586 to 9,269 s each on 4 vCPUs (AMD EPYC).", "r²SCAN+rVV10 relaxation in VASP, 6 runs (99 atoms): 263 to 532 s each on 16 vCPUs (AMD EPYC, Intel Xeon).", "r²SCAN response to a field in VASP, 4 runs (99 atoms): 1,994 to 2,758 s each on 16 vCPUs (AMD EPYC).", "r²SCAN+rVV10 force constants in VASP, 4 runs (99 atoms): 642 to 889 s each on 16 vCPUs (AMD EPYC, Intel Xeon).", "r²SCAN+rVV10 elastic constants in VASP, 6 runs (99 atoms): 854 to 1,767 s each on 16 vCPUs (AMD EPYC, Intel Xeon).", "HSE06 levels in VASP, 4 runs (99 atoms): 313 to 685 s each on 16 vCPUs (AMD EPYC).", "r²SCAN optical spectrum in VASP, 4 runs (99 atoms): 670 to 1,526 s each on 16 vCPUs (AMD EPYC, Intel Xeon)."]}